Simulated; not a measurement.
{"formula": "Rb4Mg3H10", "space_group": "Cmce", "property": "spin–orbit splittings at the band edges", "method": {"name": "r²SCAN with spin–orbit coupling", "program": "dft", "known_error": "In our tests on 11 semiconductors with no atom heavier than tellurium, r²SCAN's split-off energies were typically 5% under the measured ones (in Carrier and Wei, arXiv:cond-mat/0403409), while its gaps are usually too narrow, and its spin splittings have had only one test against measurement (Sakano et al., arXiv:1205.3005)."}, "notes": ["The bands, and so the gap, were made self-consistent with spin–orbit coupling, with no atom moved.", "The crystal has an inversion, which with time reversal keeps every level twofold, so no band's spins are split.", "Coordinates of k are in the reciprocal axes of the conventional cell.", "The remaining notes are on the crystal's structure and ground state.", "The gap in r²SCAN is typically 20 to 30% too narrow, by our tests."], "values": {"r²SCAN_gap_without_the_coupling_eV": 3.97, "r²SCAN_gap_with_the_coupling_eV": 3.97, "valence_top_at": "zone-boundary point k = (0, 1, 0)", "conduction_bottom_at": "near k = (0.45, 0.01, 0.01)", "valence_spin_splitting_meV": 0, "valence_spin_splitting_coefficient_α_eV_Å": 0, "conduction_spin_splitting_meV": 0, "conduction_spin_splitting_coefficient_α_eV_Å": 0}, "structure": {"cell": {"a": 6.004, "b": 14.091, "c": 13.393}, "sites": [["Rb", "8f", 0, 0.04, 0.3611], ["Rb", "8f", 0, 0.243, 0.1042], ["Mg", "4a", 0, 0, 0], ["Mg", "8f", 0, 0.1239, 0.844], ["H", "8e", 0.25, 0.3856, 0.25], ["H", "8f", 0, 0.0252, 0.1447], ["H", "8f", 0, 0.2426, 0.3554], ["H", "16g", 0.2135, 0.0988, 0.9616]], "relaxed_in": "r²SCAN", "starting_structure": "a calculated one from the Materials Project"}, "ground_state": {"method": "r²SCAN", "program": "dft", "energy_above_hull_meV_per_atom": 0, "magnetic_order": "none"}, "notes_on_the_results": {"notes": ["Without the coupling, neither edge is a threefold level that lies clear of the other bands, so no split-off energy is given."]}, "run_times": {"this_property": ["r²SCAN+SOC single point with band energies (34 atoms, 16 k-points, with a search for the band edges over many further k-points): 23 s on 16 vCPUs (AMD EPYC)."]}}